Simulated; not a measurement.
{"formula": "NbNiCu", "space_group": "Imm2", "property": "relaxed structure and formation energy", "method": {"name": "r²SCAN", "program": "dft", "known_error": "On alloys and other crystals with few anions or none in our tests, it missed measured formation enthalpies by 0.05 eV per atom and volumes by 1.5% on average. Its competing phases and elements may have used any of our builds. Put on one zero, their energies agreed within 0.13 meV per atom in nine of ten, but about one magnetic run in fifty ended in another state."}, "notes": ["A learned potential took the relaxation's first steps, and DFT finished it. No distortion of lower symmetry was looked for, except any that an order of spins or orbitals brings, so the crystal may be unstable against one.", "The hull is built from a list of measured and predicted phases of these elements, in the same method. Most of those were relaxed by a learned potential and then loosely by DFT, which in a few left the potential's cell as it was.", "In our tests the cohesive energies of 22 transition metals missed by 0.4 eV per atom on average, and a compound carries its elements' errors in proportion.", "The states at the Fermi level are averaged over about 0.1 eV.", "The formation energy is relative to bcc Nb, ferromagnetic fcc Ni and fcc Cu.", "Our list of phases has no other structure of this formula, so none was compared."], "values": {"formation_energy_eV_per_atom": -0.079, "energy_above_hull_meV_per_atom": 68, "cohesive_energy_eV_per_atom": 5.07, "band_gap_eV": 0.0, "states_at_fermi_level_per_eV_per_atom": 0.53, "unenhanced_sommerfeld_coefficient_mJ_per_K2_per_mol_of_atoms": 1.25, "density_g_per_cm3": 9.02, "volume_Å3_per_atom": 13.2, "magnetic_order": "none", "dimensions_of_bonding": 3, "is_polar": true, "nearest_neighbours_Å": {"Nb–Cu": 2.59, "Ni–Cu": 2.59}, "neighbours": {"Nb": "5 Cu (1 at 2.59 and 4 at 2.68 Å), 5 Ni (1 at 2.62 and 4 at 2.66 Å) and 2 Nb at 2.69 Å [cuboctahedron]", "Ni": "5 Cu (4 at 2.59 and 1 at 2.76 Å), 5 Nb (1 at 2.62 and 4 at 2.66 Å) and 2 Ni at 2.69 Å [cuboctahedron]", "Cu": "5 Nb (1 at 2.59 and 4 at 2.68 Å), 5 Ni (4 at 2.59 and 1 at 2.76 Å) and 2 Cu at 2.69 Å [cuboctahedron]"}, "lowest_mixture_of_other_formulas": [{"formula": "Nb7Ni6", "space_group": "R-3m", "share_of_atoms": 0.578, "formation_energy_eV_per_atom": -0.21, "structure_is_from": "the Materials Project"}, {"formula": "Cu", "share_of_atoms": 0.333}, {"formula": "NbNi3", "space_group": "Pmmn", "share_of_atoms": 0.089, "formation_energy_eV_per_atom": -0.281, "structure_is_from": "the Materials Project"}], "energy_above_that_mixture_meV_per_atom": 68}, "structure": {"cell": {"a": 2.692, "b": 3.697, "c": 7.96}, "sites": [["Nb", "2a", 0, 0, 0], ["Ni", "2a", 0, 0, 0.3288], ["Cu", "2a", 0, 0, 0.6752]], "relaxed_in": "r²SCAN", "before_relaxation": {"source": "a calculated one from the Alexandria database", "space_group": "Imm2", "cell": {"a": 2.743, "b": 3.7, "c": 8.062}, "sites": [["Nb", "2a", 0, 0, 0], ["Ni", "2a", 0, 0, 0.3302], ["Cu", "2a", 0, 0, 0.6757]]}}, "notes_on_the_results": {"notes": ["No lower state came from starting with parallel or opposed spins."]}, "run_times": {"relaxation_and_ground_state": ["The learned potential PET-OMat, first guess at the structure, which DFT may not use (3 atoms): 9 s on 4 vCPUs (AMD EPYC).", "r²SCAN single point, 11 runs: from 4 s (3 atoms, 240 k-points, spin-polarised) to 16 s (6 atoms, 480 k-points, spin-polarised, light settings) on 4 vCPUs (AMD EPYC), summing to 98 s.", "r²SCAN relaxation (3 atoms, 960 k-points, 7 steps): 8 s on 4 vCPUs (AMD EPYC).", "r²SCAN relaxation (3 atoms, 5,184 k-points, 6 steps): 13 s on 16 vCPUs (AMD EPYC).", "r²SCAN single point with band energies (3 atoms, 1,125 k-points, bands at 814 k-points): 10 s on 4 vCPUs (AMD EPYC).", "Together these used 12 vCPU-minutes."]}}